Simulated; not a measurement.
{"formula": "Sc4InSbO", "space_group": "Cmcm", "property": "electric field gradients and quadrupole couplings", "method": {"name": "r²SCAN", "program": "dft", "known_error": "In our tests on 74 crystals, none a known magnet or with a U, 83 quadrupole couplings lay typically 10% from the measured ones, but small ones can be far off, and in four salts with nearly degenerate d orbitals Fe's Mössbauer splittings were mostly 1.6 to 3 times too large."}, "notes": ["The gradients are for atoms at rest. Vzz is the tensor's principal value of largest size. A coupling is the size of eQVzz/h, for the isotope's tabulated quadrupole moment Q (Stone, IAEA, INDC(NDS)-0833, 2021). A site's number counts its element's sites in the structure's order.", "Spin–orbit coupling is left out, which can move the gradients at and beside In and Sb. In our tests it moved some heavy elements' by next to nothing, and Bi's in Bi₂Se₃ by over half.", "The gradients are those of the magnetic state, whose order, uneven filling of the orbitals or slight distortion can give a site a gradient or an asymmetry that the structure's symmetry forbids. Where it makes a site's atoms differ, the largest is given. An NQR line leaves out the hyperfine field of that order, which would split it."], "caution": "Some of these results are doubtful; see the notes after them.", "values": {"sites": {"Sc1": {"Vzz_1e21_V_per_m2": 1.25, "asymmetry": 0.91, "isotope": "45Sc", "quadrupole_coupling_size_MHz": 6.66, "highest_NQR_line_MHz": 1.3}, "Sc2": {"Vzz_1e21_V_per_m2": 1.56, "asymmetry": 0.11, "isotope": "45Sc", "quadrupole_coupling_size_MHz": 8.3, "highest_NQR_line_MHz": 1.78}, "Sc3": {"Vzz_1e21_V_per_m2": -3.48, "asymmetry": 0.86, "isotope": "45Sc", "quadrupole_coupling_size_MHz": 18.5, "highest_NQR_line_MHz": 3.65}, "In": {"Vzz_1e21_V_per_m2": -2.58, "asymmetry": 0.14, "isotope": "115In", "quadrupole_coupling_size_MHz": 48.1, "highest_NQR_line_MHz": 8.01}, "Sb": {"Vzz_1e21_V_per_m2": -3.46, "asymmetry": 0.1, "Vzz_axis": "along b (towards a neighbouring Sc)", "isotope": "121Sb", "quadrupole_coupling_size_MHz": 45.4, "highest_NQR_line_MHz": 13.6}, "O": {"Vzz_1e21_V_per_m2": 3.28, "asymmetry": 0.01, "isotope": "17O", "quadrupole_coupling_size_MHz": 2.03, "highest_NQR_line_MHz": 0.61}}}, "structure": {"cell": {"a": 6.077, "b": 15.305, "c": 6.076}, "sites": [["Sc", "4c", 0, 0.0863, 0.25], ["Sc", "4c", 0, 0.4139, 0.25], ["Sc", "8d", 0.25, 0.25, 0], ["In", "4c", 0, 0.6074, 0.25], ["Sb", "4c", 0, 0.8918, 0.25], ["O", "4c", 0, 0.2497, 0.25]], "relaxed_in": "r²SCAN", "starting_structure": "a calculated one from the Alexandria database"}, "ground_state": {"method": "r²SCAN", "program": "dft", "energy_above_hull_meV_per_atom": 73, "magnetic_order": "ferromagnetic"}, "notes_on_the_results": {"notes": ["By Löwdin's projections, Sb's p orbital along the axis of Vzz holds 1.37 electrons, and the two across it 1.33 each on average. These counts move charge from anions to cations, so they compare only between sites with like neighbours, and to about 0.03 electron. In our tests an imbalance of under 0.2 electron followed the gradient poorly.", "At Sc1, Sc2, Sc3, In and O, a coarser mesh of k-points may change the gradient by up to a quarter, or by 0.04 × 10²¹ V/m² where it is small.", "Where the asymmetry is near 1, Vzz's sign and axis say little.", "The remaining notes are on the crystal's structure and ground state.", "DFT often gives a metal weak moments that the real one lacks, so this one's may not be real."]}, "run_times": {"this_property": ["r²SCAN single point with electric field gradients, 2 runs (14 atoms, spin-polarised): 50 s (320 k-points) and 1.7 min (756 k-points) on 16 vCPUs (Intel Xeon).", "r²SCAN single point (14 atoms, 320 k-points, spin-polarised): 65 s on 16 vCPUs (Intel Xeon).", "Together these used 58 vCPU-minutes."]}}